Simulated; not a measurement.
{"formula": "Rb3CeAc2Te6", "space_group": "C2/m", "property": "orbital make-up of the electronic states", "method": {"name": "r²SCAN+rVV10, with Löwdin's projections of the states", "program": "our DFT code", "known_error": "In our tests on 61 crystals, our DFT code and VASP agreed within 0.05 eV on a centre and 1 point on a share nine times in ten, but another choice of orbitals often changes a share by 10 to 60% of itself, and typically moves a centre by 0.1 eV, or by 0.3 for an early metal's d and 0.7 for a metal's p."}, "notes": ["Our DFT code projects the states on free atoms' orbitals, made orthogonal by Löwdin's method, and our own script averages over energy, so counts and shares are approximate.", "A shell's centre is the mean energy of the middle 80% of its filled states, over all its element's atoms, and its marks are the means around their 10% and 90% points. Its count includes its share of the bonds, so a formally empty shell has one too.", "Energies are from the valence-band top, and states are counted down to −12 eV, or −17 for Rb 4p, Ce 5d, Ac 6d, Te 5s and Te 5p. A shell may have gaps between its marks, so its centre is a mean and needn't be a level. Weight in a distant band can pull a mark far out, and the centre too.", "The shares of the highest filled and the lowest empty state are means over any states that are degenerate with them. Those within 0.3 eV can differ, since a flatter band nearby can outweigh that state.", "The rest of the states lies in shells that aren't named, such as most elements' outer s, or in no orbital, as between the atoms. Most metals' empty p shells aren't projected on, so their neighbours' counts and shares take in part of that weight.", "The d shells of Ce and Ac are wide enough to take in part of the neighbours' states, so their weight in the filled states can be too high.", "The f shell of Ac is empty in the free atom, so its count is mixed in from other states, and its weight in the filled states depends much on the projection.", "These states are calculated without spin–orbit coupling, which would split Ce 4f, Rb 4p and Te 5p.", "The remaining notes are on the crystal's structure and ground state.", "r²SCAN leaves the 4f electron of trivalent Ce at the Fermi level, which can make an insulator a metal. A partly filled 4f shell has several states in r²SCAN, and a calculation can end in one that is up to 0.1 eV per atom above the lowest.", "r²SCAN+rVV10 can choose the wrong magnetic order, or give one to a crystal that really has none."], "caution": "The crystal's structure or ground state is in some doubt; see the notes after the results.", "values": {"filled_shells": {"Rb 4p": {"electrons_per_atom": 6.0, "centre_eV": -11.41, "lower_mark_eV": -11.5, "upper_mark_eV": -11.1}, "Ce 5d": {"electrons_per_atom": 1.7, "centre_eV": null, "lower_mark_eV": null, "upper_mark_eV": -1.6}, "Ce 4f": {"electrons_per_atom": 1.2, "centre_eV": -0.13, "lower_mark_eV": -1.3, "upper_mark_eV": 0.0}, "Ac 6d": {"electrons_per_atom": 1.8, "centre_eV": null, "lower_mark_eV": null, "upper_mark_eV": -1.6}, "Ac 5f": {"electrons_per_atom": 0.4, "centre_eV": -2.64, "lower_mark_eV": -10.1, "upper_mark_eV": -1.1}, "Te 5s": {"electrons_per_atom": 1.7, "centre_eV": -10.21, "lower_mark_eV": -10.9, "upper_mark_eV": -10.0}, "Te 5p": {"electrons_per_atom": 4.8, "centre_eV": -1.87, "lower_mark_eV": -2.8, "upper_mark_eV": -1.2}}, "shares_within_0.3_eV_of_the_valence_band_top_percent": {"Ce 4f": 100}, "shares_within_0.3_eV_of_the_conduction_band_bottom_percent": {"Ce 4f": 92, "Ac 6d": 3, "Te 5p": 3, "the rest": 1}, "shares_of_the_highest_filled_state_percent": {"Ce 4f": 100}, "shares_of_the_lowest_empty_state_percent": {"Ce 4f": 91, "Ac 6d": 6, "Te 5p": 1, "the rest": 1}, "other_spins_edge_below_the_valence_band_top_eV": 0.79, "other_spins_edge_above_the_conduction_band_bottom_eV": 0.27, "top_and_bottom_have_opposite_spins": false}, "structure": {"cell": {"a": 8.296, "b": 14.369, "c": 8.875, "beta": 108.17}, "sites": [["Rb", "2a", 0, 0, 0], ["Rb", "4g", 0, 0.3311, 0], ["Ce", "2d", 0, 0.5, 0.5], ["Ac", "4h", 0, 0.1664, 0.5], ["Te", "4i", 0.2477, 0, 0.7143], ["Te", "8j", 0.2331, 0.338, 0.7136]], "relaxed_in": "r²SCAN+rVV10", "starting_structure": "a calculated one from the Alexandria database"}, "ground_state": {"method": "r²SCAN+rVV10", "program": "our DFT code", "energy_above_hull_meV_per_atom": 3, "magnetic_order": "ferromagnetic", "kind_of_order_is_decided_in_this_method": false}, "notes_on_the_results": {"notes": ["Part of Ce 5d lies far down, among the s bands, which pull its lower mark down to −8.7 eV, and can pull its centre too, which comes out at −2.62 eV, so neither is given as a value.", "Part of Ac 6d lies far down, among the s bands, which pull its lower mark down to −10.3 eV, and can pull its centre too, which comes out at −3.06 eV, so neither is given as a value.", "The highest energy at which Rb 4p holds most of the states is −11.28 eV, and the next band begins 0.45 eV above that.", "The remaining notes are on the crystal's structure and ground state.", "The magnetic order is undecided, since the lowest states are too close to rank with confidence. The spins lie 8.3 Å or more apart and hardly couple, so they would be paramagnetic at all but the lowest temperatures.", "Beside the open 4f shell of trivalent Ce, the gap in r²SCAN+rVV10 usually opens at the 4f levels, and one of this size was typically a third of HSE06's in our tests."]}, "run_times": {"this_property": ["Our DFT code, r²SCAN+rVV10 single point with density of states (12 atoms, 48 k-points, 448-point k-mesh for the density of states, spin-polarised): 73 s on 16 vCPUs (AMD EPYC)."]}}